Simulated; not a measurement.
{"property": "migration barrier, by several methods", "host": "ZnO", "host_structure": "wurtzite", "defect": "interstitial H", "charge": 1, "unpaired_electrons": 0, "definition": "The highest point of the lowest path that was found on which the guest can travel without end in at least one direction, counted from the defect's lowest form (a form is a relaxed local minimum), at a fixed charge and spin. As for diffusion in equilibrium, the path needn't pass through that form, though a guest that starts there has to get out of it first. The guest may take a host atom's site while that atom stays beside it (within 3.3 Å for the lowest form, unless the path has a lower one, and about 4.7 Å on the way, or 0.3 Å more in the larger cell). It leaves out the energy to form the defect, and any trapping at others. That path is r²SCAN's, for travel in all three dimensions. A rough first look in r²SCAN tried the charges +1 and −1, and set aside −1, for which it had no lowest form that held its carriers. This one was taken as the only one left. It needn't be the stable one at a given Fermi level.", "in_every_method": "The structures are r²SCAN's, in fixed supercells on the host's r²SCAN lattice, and the other methods' values are at those. A method shares the doubts of those that it builds on. There is no zero-point, thermal or spin–orbit term, and the two functionals have no added dispersion term. The values are for supercells with no spin polarisation, and a state with opposite moments on two parts of the defect can be lower. A charged cell has a uniform background, and no correction, which would nearly cancel in a barrier.", "check_against_measurements": "The only measured barriers of interstitials in oxides were of H, Li and He in TiO₂, SnO₂ and In₂O₃. The methods agreed far better with each other than with those. The search can miss a lower form or path, which no later method would mend, and a measured barrier can include trapping or be along a harder direction.", "methods": [{"method": "r²SCAN", "program": "dft", "how": "Plane-wave PAW DFT, on the host's r²SCAN lattice, with the supercell fixed and all atoms free. Forms were relaxed from many starts and joined by climbing-image elastic bands, in r²SCAN at 420 eV, in 96 sites with one mean-value k-point. The search then went on from its low forms and hops in 300 sites with one mean-value k-point. In all it took 67 relaxations and 54 bands in r²SCAN. r²SCAN's barrier is from single points on the deciding structures, at 520 eV with 2×2×2 k-points. Those runs were made earlier, and aren't among the times below.", "known_error": "It missed 5 measured barriers in oxides by 0.42 eV on average (at worst 1.16 too low).", "barrier_eV": 0.71}, {"method": "HSE06", "program": "dft", "how": "r²SCAN's value, plus the change from r²SCAN to HSE06 in self-consistent single points, in 96 sites at 520 eV with one mean-value k-point.", "known_error": "It missed 5 measured barriers in oxides by 0.44 eV on average (at worst 1.17 too low).", "barrier_eV": 0.75}, {"method": "RPA+ on r²SCAN's orbitals", "program": "dft", "how": "r²SCAN's value, plus the change from r²SCAN to exact exchange with random-phase correlation and a local short-range correction, evaluated once on r²SCAN's orbitals. That is for the whole cell of 96 sites at 500 eV, without the cores' correlation, at the one k-point (½, ½, 0).", "known_error": "It missed 5 measured barriers in oxides by 0.47 eV on average (at worst 1.16 too low). Another k-point moved its change by up to 0.24 eV in a test with a small gap, and by 0.03 or less in four others.", "barrier_eV": 0.74, "each_run_with_its_scf": ["30.3 minutes on 32 vCPUs, with 26 GiB", "33.4 minutes on 32 vCPUs, with 26 GiB"]}, {"method": "RPA+ on HSE06's orbitals", "program": "dft", "how": "HSE06's value, plus the change from HSE06 to exact exchange with random-phase correlation and a local short-range correction, evaluated once on HSE06's orbitals. That is for the whole cell of 96 sites at 500 eV, without the cores' correlation, at the one k-point (½, ½, 0).", "known_error": "It missed 5 measured barriers in oxides by 0.47 eV on average (at worst 1.16 too low). Other k-points moved its change by up to 0.05 eV in five hops in Si and Ge.", "barrier_eV": 0.75, "each_run_with_its_scf": ["36.0 minutes on 32 vCPUs, with 35 GiB", "43.8 minutes on 32 vCPUs, with 35 GiB"]}, {"method": "CCSD(T) embedded in RPA+", "program": "dft", "how": "The value in RPA+ on HSE06's orbitals, plus the change when coupled cluster with singles, doubles and perturbative triples replaces it for 56 electrons on and around 1 H, 2 O and 4 Zn, in the same cell and at the same k-point. It keeps about 8 to 11 virtual natural orbitals for each occupied one, with an MP2 correction for more. The rest of the crystal stays in RPA+.", "known_error": "It missed 5 measured barriers in oxides by 0.46 eV on average (at worst 1.13 too low). A larger region or more virtual orbitals moved it by up to 0.03 eV in five simple closed-shell hops.", "barrier_eV": 0.75, "each_run_with_its_scf_and_rpa": ["82.6 minutes on 32 vCPUs, with 40 GiB", "78.8 minutes on 32 vCPUs, with 40 GiB"]}], "warnings_in_those_runs": {"correlation_precision": "With these settings, the correlated method runs partly below double precision."}, "structures": {"about": "r²SCAN's places in the smaller cell, in Å, of the atoms near the change, at the minimum and then at the saddle, where like atoms are paired by nearness. The saddle needn't lie beside the minimum, so the arrows needn't show a single hop, and an atom's periodic image may be nearer to the guest than the place that is shown. A star marks CCSD(T)'s region.", "unit_cell_ang": [[3.235, 0.0, 0.0], [-1.618, 2.802, 0.0], [0.0, 0.0, 5.211]], "supercell_ang": [[0.0, 0.0, 10.422], [0.0, 11.207, 0.0], [-9.705, -5.603, 0.0]], "atoms": ["H* 0.00 0.00 0.00 → 0.90 -0.52 -0.44", "O* 0.00 0.00 0.97 → 0.18 -0.10 0.51", "O* 1.65 -0.95 -1.94 → 1.43 -0.82 -1.53", "Zn* 0.00 0.01 -2.08 → -0.35 0.20 -1.66", "Zn* 1.72 -0.99 1.45 → 1.75 -1.01 1.50", "Zn* -1.72 -0.99 1.45 → -1.53 -0.95 1.28", "Zn* 0.00 1.99 1.45 → 0.06 1.81 1.28", "Zn 1.62 -2.80 -1.26 → 1.58 -2.82 -1.20", "Zn 3.24 0.01 -1.26 → 3.24 0.05 -1.20", "O 3.23 0.00 0.72 → 3.27 -0.01 0.77", "O 1.62 -2.79 0.72 → 1.64 -2.82 0.77", "O -1.65 -0.95 -1.94 → -1.77 -0.97 -1.96", "O 0.00 1.91 -1.94 → -0.04 2.02 -1.96"]}, "run_times": ["r²SCAN single point, in the DFT code, 2 runs (97 atoms): 10 to 11 s each on 16 vCPUs (AMD EPYC).", "HSE06 single point, in the DFT code, 2 runs (97 atoms): 61 to 70 s each on 16 vCPUs (AMD EPYC).", "RPA+ single point on r²SCAN's orbitals, in the DFT code, 2 runs (97 atoms): 1,819 to 2,004 s each on 32 vCPUs (AMD EPYC).", "RPA+ single point on HSE06's orbitals, in the DFT code, 2 runs (97 atoms): 2,162 to 2,629 s each on 32 vCPUs (AMD EPYC).", "CCSD(T) within RPA+ single point on HSE06's orbitals, in the DFT code, 2 runs (97 atoms): 4,730 to 4,956 s each on 32 vCPUs (AMD EPYC)."]}